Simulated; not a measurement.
{"formula": "La2ScAu3Al4", "space_group": "P-4m2", "property": "electric field gradients and quadrupole couplings", "method": {"name": "r²SCAN", "program": "dft", "known_error": "In our tests on 74 crystals, 83 quadrupole couplings of various elements lay typically 10% from the measured ones, and within 25% four times in five, though small ones can be far off."}, "notes": ["Spin–orbit coupling is left out, which can move the gradients at and beside Au. In our tests it moved some heavy elements' by next to nothing, and Bi's in Bi₂Se₃ by over half."], "caution": "Some of these results are doubtful; see the notes after them.", "structure": {"cell": {"a": 4.357, "c": 11.41}, "sites": [["La", "2g", 0, 0.5, 0.2597], ["Sc", "1a", 0, 0, 0], ["Au", "1b", 0.5, 0.5, 0], ["Au", "2g", 0, 0.5, 0.624], ["Al", "1c", 0.5, 0.5, 0.5], ["Al", "1d", 0, 0, 0.5], ["Al", "2g", 0, 0.5, 0.8472]], "relaxed_in": "r²SCAN", "starting_structure": "a calculated one from the Alexandria database"}, "values": {"sites": null}, "ground_state": {"method": "r²SCAN", "program": "dft", "energy_above_hull_meV_per_atom": 67, "magnetic_order": "none"}, "notes_on_the_results": {"notes": ["The gradients are for atoms at rest. Vzz is the tensor's principal value of largest size, in 10²¹ V/m², and η its asymmetry. C_Q is the size of eQVzz/h, for ¹⁹⁷Au, which has spin 3/2 and Q = +547 mb (Stone, IAEA, INDC(NDS)-0833, 2021). A site's number counts its element's sites in the structure's order. None is given as a value, since a gradient at Au didn't settle.", "The gradient at Au1 didn't settle, since its Vzz of about −0.48 changes by 0.15 on a coarser mesh of k-points.", "At Au2, Vzz = +1.97 along c (towards a neighbouring Al) and η = 0.14, so ¹⁹⁷Au has C_Q = 26.1 MHz and its NQR line at 13.1 MHz. A coarser mesh of k-points changes it by 5%.", "By Löwdin's projections, Au2's d orbitals hold 9.52 electrons, and dxy + dx²−y² − (dxz + dyz)/2 − dz² is 0.00, with z along the axis of Vzz. These counts move charge from anions to cations, so they compare only between sites with like neighbours, and to about 0.03 electron. A positive imbalance makes Vzz more positive, but uneven p orbitals, which aren't counted, often outweigh it.", "Vzz at other sites: La +8.97 (with η = 0.85, so of unsure sign), Sc −1.31, Al1 −0.88, Al2 −0.92, Al3 +1.87.", "At another element's site that isn't called unsure, a coarser mesh of k-points may change the gradient by up to a quarter, or by 0.04 × 10²¹ V/m² where it is small."]}, "run_times": {"this_property": ["r²SCAN single point with electric field gradients (10 atoms, 1,690 k-points, 800 eV cutoff): 84 s on 16 vCPUs (AMD EPYC).", "r²SCAN single point with electric field gradients (10 atoms, 864 k-points, 800 eV cutoff): 2.4 min on 4 vCPUs (AMD EPYC).", "r²SCAN single point (10 atoms, 384 k-points): 25 s on 4 vCPUs (AMD EPYC).", "Together these used 34 vCPU-minutes."]}}